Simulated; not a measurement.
{"formula": "Li3PSe4", "space_group": "P-43m", "property": "band gap under pressure", "method": {"name": "r²SCAN+rVV10, from cells of slightly less and more volume with the shape and atoms relaxed, at 0 K", "program": "dft", "known_error": "In our tests of r²SCAN on nine mostly stiff crystals without moments, the gap's dE/d ln V was on average 1.0 eV from the measured one and its dE/dP 7 meV per GPa, though a soft crystal's error per GPa can be many times that."}, "notes": ["The remaining notes are on the crystal's structure and ground state.", "The gap in r²SCAN+rVV10 is typically 20 to 30% too narrow, by our tests."], "values": {"gap_slope_with_pressure_meV_per_GPa": -193, "gap_slope_with_log_volume_eV": 1.9, "least_direct_gap_slope_with_log_volume_eV": 1.74, "hydrostatic_bulk_modulus_GPa": 9.8}, "structure": {"cell": {"a": 6.195}, "sites": [["Li", "3c", 0, 0.5, 0.5], ["P", "1b", 0.5, 0.5, 0.5], ["Se", "4e", 0.2936, 0.2936, 0.2936]], "relaxed_in": "r²SCAN+rVV10", "starting_structure": "a calculated one from the Open Quantum Materials Database"}, "ground_state": {"method": "r²SCAN+rVV10", "program": "dft", "energy_above_hull_meV_per_atom": 57, "band_gap_eV": 2.29, "magnetic_order": "none"}, "notes_on_the_results": {"notes": ["With 2% less and more volume (steps of 0.02 in ln V), and the shape and atoms relaxed, the pressure changes by +0.20 and −0.19 GPa, which is a bulk modulus of 9.8 GPa.", "The r²SCAN+rVV10 gap changes by −39 meV when squeezed and by +37 meV when stretched, so dE/d ln V is 1.90 eV and dE/dP is −193.1 meV per GPa.", "The least direct gap changes by −36 meV when squeezed and by +34 meV when stretched, so its dE/d ln V is 1.74 eV and its dE/dP is −176.8 meV per GPa.", "The remaining notes are on the crystal's structure and ground state.", "An estimate puts this formula's other structure higher. It rests on a stored DFT result in the DFT code's r²SCAN, shifted by a fit to the scale of the DFT code's r²SCAN+rVV10. Only the shift depends on a structure that a learned potential relaxed."]}, "run_times": {"this_property": ["r²SCAN+rVV10 relaxation in a fixed cell, 3 runs (8 atoms, 256 k-points): from 9 s (1 step) to 14 s (3 steps) on 16 vCPUs (Intel Xeon), summing to 32 s.", "r²SCAN+rVV10 single point with band energies, 3 runs (8 atoms, 54 k-points, bands at 26 k-points): 19 s each on 4 vCPUs (Intel Xeon), summing to 57 s.", "Together these used 12 vCPU-minutes."]}}